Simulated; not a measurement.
{"formula": "Ba3SnTeS4", "space_group": "Cmcm", "property": "point defect", "of": {"defect": "S on Te's site"}, "method": {"name": "DD-RSH-CAM supercell at one k-point, with the atoms held where r²SCAN+rVV10 left them after a search in PBEsol, and corrected for its size", "program": "VASP 6.6.1, with our DFT code for the band gap and the permittivities, and pydefect 0.10.1 for the correction"}, "notes": ["Charges from +2 to −2 were calculated, in a supercell of 54 atoms whose images lie 9.8 Å apart. There, at one mean-value k-point, away from Γ, VASP relaxed 15 defect structures with PBEsol, and then, with r²SCAN+rVV10, the best at each charge that the defect held. A relaxation stops, often at its first step in the second functional, once it is predicted to gain under 4 meV more in the first or 8 meV in the second, and that gain is counted. One that runs out of steps may have up to 50 meV left. The size correction (after Kumagai and Oba) uses a static permittivity of 13 to 27 by axis.", "VASP then ran DD-RSH-CAM on four of the defect's structures and on the perfect cell, with the atoms held. Those are the states that were stable in r²SCAN or might become so, and the hybrid hasn't tested any other charge. The valence-band top is the perfect cell's highest level, moved by r²SCAN's step from its k-point to the true top, and the gap of 3.4 eV is DD-RSH-CAM's by our DFT code. These values leave out spin–orbit coupling, which narrows the ground state's gap by 0.13 eV. DD-RSH-CAM's share of exact exchange falls from 100% at short range to 19% at long range, which is the inverse of the crystal's electronic permittivity, and is half way between at 0.4 Å.", "An electron that might trap itself beside it wasn't sought. Only the nearest neighbours are listed, so longer bonds may be left out.", "The remaining notes are on the crystal's structure and ground state.", "The gap in r²SCAN+rVV10 is typically 20 to 30% too narrow, by our tests.", "With spin–orbit coupling a gap in r²SCAN+rVV10 is usually too narrow, so it needn't be nearer the real one than the gap without."], "caution": "Some of these results are doubtful; see the notes after them.", "structure": {"cell": {"a": 6.968, "b": 16.442, "c": 9.795}, "sites": [["Ba", "4c", 0, 0.0498, 0.25], ["Ba", "8f", 0, 0.3456, 0.0164], ["Sn", "4c", 0, 0.8162, 0.25], ["Te", "4c", 0, 0.504, 0.25], ["S", "8f", 0, 0.1068, 0.5475], ["S", "8g", 0.2264, 0.2313, 0.25]], "relaxed_in": "r²SCAN+rVV10", "starting_structure": "a calculated one from the Open Quantum Materials Database"}, "values": {"host_band_gap_eV": 3.37, "stable_charges": null, "transition_levels": [{"charges": "+1/0", "above_valence_band_eV": null, "below_conduction_band_eV": null}]}, "ground_state": {"method": "r²SCAN+rVV10", "program": "our DFT code", "energy_above_hull_meV_per_atom": 10, "magnetic_order": "none"}, "notes_on_the_results": {"notes": ["The study in r²SCAN has these doubts. A hole traps itself beside it by 0.38 eV, and in the perfect crystal by 0.34 eV, so the defect hardly binds it, and the energy and levels at a charge of +1 aren't counted. The hybrid ran only on its structures, so a level beside a charge of +1 isn't settled here either.", "A charge of −2 isn't counted, since its last carriers are probably the band's own, which only so small a cell holds near the defect.", "As the Fermi level rises through the gap, the defect's charge seems to go from +1 to 0, then −2. (+1/0) isn't settled, and came out 0.51 eV above the valence-band top and 2.86 eV below the conduction-band bottom. (0/−2) isn't settled, and came out 3.37 eV above the valence-band top and 0.00 eV below the conduction-band bottom. It takes more than one electron at once, but there the charge −1 lies 0.03 eV higher, so near that a negative U isn't shown.", "Counting from the valence-band top, the study from r²SCAN+rVV10's energies, in HSE06's gap of 2.8 eV, has (+1/0) at 0.38 eV. That puts (+1/0) 2.38 eV below HSE06's conduction-band bottom. That study's energy at a charge of +1 isn't plain r²SCAN's, whose self-interaction tends to spread a carrier. The trapped hole's energy is taken from its orbital, as calculated in the same structure without that carrier. Not all of that study's levels are settled.", "At a charge of 0, it has 6 Ba at 3.28 to 3.52 Å and 2 S at 4.15 Å, where Te had 6 Ba at 3.47 to 3.60 Å and 2 S at 4.19 Å. At a charge of +1, with one unpaired electron and 73% of the atoms' spin on one Te, it has 6 Ba at 3.20 to 3.56 Å and 2 S at 4.08 to 4.35 Å, where Te had 6 Ba at 3.47 to 3.60 Å and 2 S at 4.19 Å, and 2 S atoms have moved 0.7 to 0.8 Å off their sites. At a charge of −2, it has 6 Ba at 3.28 to 3.45 Å and 2 S at 4.15 Å, where Te had 6 Ba at 3.47 to 3.60 Å and 2 S at 4.19 Å.", "With self-interaction taken out, the study in r²SCAN traps a hole 0.38 eV from the valence-band top, at a charge of +1. Methods can differ by half an eV or more on such a carrier, even on one structure.", "That near the conduction-band bottom, and at so high a charge, (0/−2) may not lie in the gap at all, given the error of the correction for the cell's size."], "on_the_method": {"known_error": "This sort of defect wasn't checked systematically, but donors' levels deeper than 0.1 eV were 0.4 eV from measured ones on average, and anion vacancies' 0.2 eV."}}, "run_times": {"this_property": ["Our DFT code, r²SCAN DFPT permittivity and Born charges with their ground state (18 atoms, 36 k-points, further k-points of its own for the field's response): 70 s on 16 vCPUs (AMD EPYC).", "Our DFT code, RPA@r²SCAN dielectric matrix at one q-point with its ground state (18 atoms, 3 k-points, 2,340 empty bands, 100 eV screening cutoff): 73 s on 16 vCPUs (AMD EPYC).", "Our DFT code, DD-RSH-CAM single point (18 atoms, 32 k-points): 2.5 min on 32 vCPUs (Intel Xeon).", "Our DFT code, r²SCAN single point, 2 runs (18 atoms): 21 s (72 k-points) and 22 s (24 k-points) on 4 vCPUs (AMD EPYC).", "Our DFT code, r²SCAN single point with band energies (18 atoms, 24 k-points, bands at 49 k-points): 18 s on 16 vCPUs (AMD EPYC).", "Our DFT code, r²SCAN single point with band energies (18 atoms, 24 k-points, bands at 8 k-points): 21 s on 4 vCPUs (AMD EPYC).", "Our DFT code, HSE06 single point (18 atoms, 32 k-points): 1.9 min on 32 vCPUs (Intel Xeon).", "Our DFT code, r²SCAN single point with band energies (18 atoms, 45 k-points, bands at 4 k-points): 22 s on 4 vCPUs (Intel Xeon).", "Our DFT code, r²SCAN DFPT Γ-point phonons, permittivity and Born charges with their ground state (18 atoms, 36 k-points, further k-points of its own for the field's response): 56 s on 16 vCPUs (AMD EPYC).", "Our DFT code, r²SCAN DFPT Γ-point phonons with their ground state (18 atoms, 120 k-points): 73 s on 16 vCPUs (AMD EPYC).", "pydefect, finite-size charge corrections, 24 runs: 2 to 7 s each on 4 vCPUs, summing to 84 s.", "Its runs, timed or not, include those on the perfect crystal, and the semilocal search for the defect's structures."]}}